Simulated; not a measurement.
{"material": "amorphous Al₆₂Zr₂₄Hf₁₄ oxide", "family": "amorphous high-κ oxides", "design": {"base": "Al", "second": "Zr", "second_percent": 24, "third": "Hf", "third_percent": 14, "fourth": null, "fourth_percent": 0, "nitrogen": 0}, "nominal_atomic_percent": {"Al": 23.05, "Hf": 5.2, "O": 62.83, "Zr": 8.92}, "method": "One cell of this glass, which learned potentials quenched from the melt and DFT then relaxed. One cell's values scatter about the glass's. Springs kept the hot anions from pairing. So fast a quench leaves more disorder than a real glass has, and the composition may really crystallise or unmix. VASP then calculated the cells in r²SCAN+rVV10 at one k-point, without spin. A cell counts as relaxed if no force is over 0.15 eV/Å. A learned potential proposes how the ions follow a strain or a field, and directions in which it slides are pinned. That can leave one cell's modulus a fifth too high. The moduli are Voigt's averages, an upper bound. Neighbours are counted within 1.32 times the cation's usual distance to its three nearest anions, and their means are over the cations. The mean bond length averages each kind of bond's median. The formation energy is from the elements' crystals and molecules, whose runs had their own cutoff and k-meshes, with no correction. The electrons' responses are plain r²SCAN's. The spectrum is of independent electrons on a finer mesh, with the empty bands raised by HSE06's shift. Tauc's line is fitted where α is 30,000 to 200,000 per cm, and no gap is given where it ends well below the cells' lowest transitions. The index is at 633 nm, from ε∞ in a finite field, with that spectrum's dispersion.", "check_against_measurements": {"summary": "Against measurements on dense films and bulk glasses of oxides and oxynitrides, this method's mean error, and its root-mean-square error in a change, were: density 1% low and 5% (45 cases); Young's modulus 18% low and 21% (29 cases); index 1% high and 3% (34 cases); dielectric constant κ 3% low and 37% (76 cases); Tauc gap 13% low and 23% (31 cases, and 1 with no value). Over amorphous materials of all sorts, they were 1% high and 2% for 50 bond lengths, and 1% high and 13% for 53 coordination numbers. No formation energy or thermal conductivity was compared.", "properties": {"density": {"bar": "met", "least_change_taken_as_resolved": "12%"}, "Young's modulus": {"bar": "missed, with an error in a change of 21% (23% among films), against a bar of 11% and 64% for predicting no change", "least_change_taken_as_resolved": "26%"}, "refractive index": {"bar": "missed, with an error in a change of 4.1% among films, against a bar of 3.5% and 19% for predicting no change", "least_change_taken_as_resolved": "7%"}, "dielectric constant κ": {"bar": "missed, with an error in a change of 37% (45% among films), against a bar of 15% and 90% for predicting no change", "least_change_taken_as_resolved": "57%"}, "Tauc gap": {"bar": "missed, with an error in a change of 23%, against a bar of 9% and 39% for predicting no change", "least_change_taken_as_resolved": "26%"}, "mean bond length": {"bar": "missed, with an error in a change of 2.7% among films, against a bar of 2% and 22% for predicting no change", "least_change_taken_as_resolved": "4%"}, "mean coordination number": {"bar": "missed, with an error in a change of 13% (15% among films), against a bar of 10% and 69% for predicting no change", "least_change_taken_as_resolved": "17%"}}}, "atoms_in_the_cell": {"Al": 24, "Hf": 5, "O": 64, "Zr": 9}, "density_g_per_cm3": 4.961, "youngs_modulus_gpa": 160.136, "mean_coordination": 5.316, "mean_bond_length_angstrom": 1.959, "formation_energy_ev_per_atom": -3.397, "static_dielectric_constant": 15.59, "refractive_index": 1.912, "tauc_gap_ev": 5.484, "bulk_modulus_gpa": 121.124, "shear_modulus_gpa": 62.57, "electronic_dielectric_constant": 3.568, "hse06_gap_between_levels_at_gamma_ev": 5.418, "failures": [], "structure_from_the_learned_potential": {"cubic_cell_side_angstrom": 10.446, "positions_angstrom": {"Al": [[8.543, 1.314, 4.899], [3.592, 10.407, 8.308], [4.645, 1.649, 0.317], [4.105, 6.991, 5.766], [6.389, 4.792, 6.774], [5.69, 4.271, 2.62], [0.891, 5.978, 6.273], [1.251, 8.441, 8.462], [3.713, 4.254, 5.157], [10.085, 3.346, 10.288], [1.474, 1.568, 9.636], [3.748, 6.29, 1.068], [3.067, 3.731, 0.647], [0.127, 0.954, 1.551], [5.143, 1.66, 5.84], [9.092, 7.682, 5.865], [2.29, 7.006, 3.798], [4.02, 3.694, 8.033], [10.247, 6.842, 3.411], [6.756, 6.618, 4.169], [1.871, 5.322, 8.974], [8.848, 4.519, 5.36], [7.65, 1.857, 1.61], [9.463, 10.154, 7.583]], "Hf": [[8.206, 9.355, 2.956], [2.882, 1.755, 3.487], [5.78, 9.384, 0.513], [1.007, 2.386, 6.892], [9.502, 8.376, 0.284]], "O": [[1.448, 0.374, 0.458], [4.754, 5.314, 6.25], [0.326, 4.301, 5.792], [0.277, 7.347, 5.178], [1.457, 2.988, 0.219], [8.301, 3.668, 9.596], [6.299, 8.777, 2.525], [2.268, 1.142, 8.152], [9.524, 10.11, 4.539], [10.035, 9.749, 1.826], [4.126, 9.732, 1.771], [3.826, 5.469, 8.64], [3.86, 2.862, 6.33], [10.425, 2.128, 8.797], [4.455, 0.854, 4.391], [1.367, 6.693, 7.855], [1.028, 8.212, 3.16], [6.719, 5.94, 8.128], [9.506, 1.35, 6.609], [6.169, 8.81, 9.011], [2.615, 5.939, 5.336], [2.198, 10.318, 3.238], [6.306, 9.545, 5.029], [7.838, 9.378, 0.785], [2.121, 3.879, 7.86], [6.978, 1.575, 5.931], [2.964, 8.802, 8.486], [1.601, 1.195, 5.381], [8.471, 6.571, 10.263], [6.626, 5.821, 2.623], [8.272, 3.979, 6.983], [3.012, 8.366, 4.932], [2.343, 3.573, 4.149], [4.348, 0.199, 9.868], [0.663, 9.409, 6.896], [9.244, 5.355, 3.744], [1.192, 5.734, 3.154], [4.973, 3.637, 4.056], [9.169, 7.295, 2.083], [4.387, 4.721, 1.532], [6.259, 1.132, 0.784], [9.371, 6.202, 6.776], [9.112, 2.946, 4.443], [4.047, 2.976, 9.726], [7.119, 3.526, 1.86], [3.24, 7.359, 2.348], [8.41, 8.885, 6.857], [3.626, 2.244, 1.661], [9.929, 4.237, 1.492], [0.84, 2.002, 2.752], [1.135, 8.017, 0.07], [7.831, 0.37, 8.294], [10.057, 9.235, 9.007], [5.036, 7.976, 6.893], [8.162, 7.709, 4.368], [7.194, 5.322, 5.287], [9.261, 1.843, 0.805], [7.855, 0.914, 3.13], [4.844, 7.401, 0.241], [4.847, 0.448, 7.155], [0.106, 4.871, 9.278], [2.428, 5.402, 0.248], [5.896, 3.322, 7.745], [5.126, 7.179, 4.347]], "Zr": [[7.756, 2.302, 7.987], [2.119, 9.088, 1.539], [8.324, 5.368, 1.57], [8.747, 5.422, 8.589], [0.369, 3.852, 3.453], [1.073, 9.665, 4.905], [4.729, 9.248, 3.779], [5.094, 7.043, 8.683], [6.453, 9.588, 7.039]]}}, "structure_relaxed_by_dft": {"cubic_cell_side_angstrom": 10.425, "positions_angstrom": {"Al": [[8.518, 1.317, 4.888], [3.589, 10.379, 8.277], [4.621, 1.633, 0.328], [4.093, 6.98, 5.753], [6.367, 4.781, 6.769], [5.68, 4.253, 2.62], [0.895, 5.959, 6.266], [1.253, 8.425, 8.466], [3.699, 4.247, 5.153], [10.059, 3.346, 10.266], [1.477, 1.575, 9.603], [3.738, 6.279, 1.075], [3.047, 3.72, 0.662], [0.131, 0.951, 1.543], [5.133, 1.658, 5.826], [9.089, 7.671, 5.848], [2.28, 6.987, 3.792], [3.998, 3.684, 8.025], [10.226, 6.829, 3.396], [6.746, 6.602, 4.157], [1.864, 5.317, 8.967], [8.831, 4.52, 5.361], [7.639, 1.852, 1.599], [9.454, 10.142, 7.568]], "Hf": [[8.181, 9.334, 2.96], [2.874, 1.754, 3.507], [5.781, 9.368, 0.499], [0.997, 2.389, 6.864], [9.479, 8.367, 0.286]], "O": [[1.448, 0.376, 0.443], [4.738, 5.305, 6.24], [0.33, 4.281, 5.792], [0.291, 7.325, 5.165], [1.444, 2.982, 0.223], [8.275, 3.679, 9.591], [6.287, 8.739, 2.504], [2.263, 1.129, 8.118], [9.491, 10.082, 4.541], [10.028, 9.729, 1.829], [4.126, 9.728, 1.756], [3.808, 5.459, 8.627], [3.843, 2.849, 6.321], [10.405, 2.138, 8.769], [4.446, 0.834, 4.392], [1.345, 6.683, 7.848], [1.027, 8.192, 3.147], [6.701, 5.934, 8.114], [9.489, 1.347, 6.591], [6.166, 8.79, 8.984], [2.605, 5.923, 5.33], [2.206, 10.291, 3.233], [6.329, 9.519, 4.989], [7.831, 9.382, 0.784], [2.106, 3.871, 7.849], [6.959, 1.57, 5.921], [2.981, 8.761, 8.453], [1.601, 1.189, 5.357], [8.457, 6.574, 10.237], [6.608, 5.807, 2.614], [8.25, 3.965, 6.975], [3.003, 8.345, 4.932], [2.332, 3.58, 4.142], [4.344, 0.194, 9.834], [0.671, 9.383, 6.889], [9.222, 5.348, 3.739], [1.188, 5.719, 3.144], [4.958, 3.617, 4.053], [9.147, 7.285, 2.078], [4.377, 4.708, 1.534], [6.244, 1.136, 0.774], [9.346, 6.166, 6.728], [9.09, 2.948, 4.436], [4.013, 2.954, 9.712], [7.109, 3.518, 1.859], [3.249, 7.35, 2.359], [8.406, 8.857, 6.853], [3.611, 2.235, 1.67], [9.906, 4.232, 1.489], [0.843, 1.986, 2.753], [1.148, 8.008, 0.055], [7.82, 0.372, 8.281], [10.039, 9.228, 8.994], [5.038, 7.967, 6.862], [8.157, 7.682, 4.357], [7.17, 5.305, 5.278], [9.245, 1.84, 0.796], [7.843, 0.923, 3.12], [4.816, 7.398, 0.239], [4.843, 0.437, 7.129], [0.101, 4.865, 9.265], [2.414, 5.395, 0.261], [5.869, 3.321, 7.747], [5.116, 7.159, 4.337]], "Zr": [[7.722, 2.302, 7.994], [2.12, 9.083, 1.532], [8.302, 5.36, 1.557], [8.724, 5.422, 8.563], [0.361, 3.838, 3.44], [1.074, 9.639, 4.887], [4.721, 9.216, 3.758], [5.067, 7.043, 8.663], [6.456, 9.562, 7.008]]}}, "run_times": ["melt and quench on the learned potential PET-MAD-S 1.6 (with VASP's single points, to correct its pressure), 6 runs (97 to 102 atoms): 9,178 to 10,288 s each on 4 vCPUs (AMD EPYC).", "r²SCAN+rVV10 relaxation in VASP, 6 runs (97 to 102 atoms): 210 to 543 s each on 16 vCPUs (AMD EPYC, Intel Xeon).", "r²SCAN response to a field in VASP, 4 runs (97 to 102 atoms): 740 to 2,430 s each on 16 vCPUs (AMD EPYC, Intel Xeon).", "r²SCAN+rVV10 force constants in VASP, 4 runs (97 to 102 atoms): 449 to 841 s each on 16 vCPUs (AMD EPYC, Intel Xeon).", "r²SCAN+rVV10 elastic constants in VASP, 6 runs (97 to 102 atoms): 661 to 1,125 s each on 16 vCPUs (AMD EPYC, Intel Xeon).", "HSE06 levels in VASP, 4 runs (97 to 102 atoms): 191 to 269 s each on 16 vCPUs (AMD EPYC).", "r²SCAN optical spectrum in VASP, 4 runs (97 to 102 atoms): 699 to 890 s each on 16 vCPUs (AMD EPYC)."]}